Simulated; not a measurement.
{"formula": "Ba4Si23", "space_group": "Pm-3n", "property": "surface energy and work function", "of": {"face": "(2 1 1)", "terminations": ["half a plane of Si, with BaSi3 at 0.30 Å beneath it as cut", "half a plane of Si, with Si at 0.51 Å and Ba2Si3 at 0.78 Å beneath it as cut"]}, "method": {"name": "r²SCAN on a slab", "program": "dft", "known_error": "In our r²SCAN tests, work functions were 0.2 eV too low on average and up to 0.7 (37 faces of 16 crystals), and five elements' mean surface energies within 21% of measurement; compounds' are untested."}, "notes": ["The surface stress is rough: in our test on one face of a metal, it went from 0.8 to 1.9 N/m with the mesh and the thickness.", "The cut leaves half of one plane on each side, and a face that ends in a whole plane can have very different values.", "The cut breaks 31.2 Ba–Si (3.32 to 3.97 Å) and 8.4 Si–Si (2.32 to 2.51 Å) bonds per nm², for the two new faces together.", "The slab's two sides differ, so its energy and stress are their means, and any pair of numbers is in the order of the terminations.", "The slab is bare and stoichiometric. A learned potential (PET-OMat) chose its cut and starting positions, from which r²SCAN relaxed it, with its middle held. A reconstruction may have been missed, and no other thickness was tried.", "The remaining notes are on the crystal's structure and ground state.", "The measured crystal that matches it was made under high pressure, and may be only metastable at normal pressure."], "caution": "Some of these results are doubtful; see the notes after them.", "values": {"mean_surface_energy_J_per_m2": 0.56, "work_function_eV": [3.84, 3.0], "mean_tensile_surface_stress_averaged_over_directions_N_per_m": 1.1, "outer_atoms_move_out_from_slab_middle_A": [{"Si": -0.53}, {"Si": -0.47}]}, "structure": {"cell": {"a": 10.354}, "sites": [["Ba", "2a", 0, 0, 0], ["Ba", "6c", 0.25, 0, 0.5], ["Si", "6d", 0.25, 0.5, 0], ["Si", "16i", 0.1854, 0.1854, 0.1854], ["Si", "24k", 0, 0.1211, 0.3065]], "relaxed_in": "r²SCAN", "starting_structure": "a measured one from the Crystallography Open Database", "slab": {"atoms": 162, "thickness_A": 12.7, "surface_cell": {"a": 14.64, "b": 17.93, "gamma": 90.0}}}, "ground_state": {"method": "r²SCAN", "program": "dft", "energy_above_hull_meV_per_atom": 71, "magnetic_order": "none"}, "notes_on_the_results": {"notes": ["Relaxing forms new Si–Si bonds of 2.34 Å in place of severed ones.", "It moves Si atoms by up to 2.0 Å, so the values are of a face that has rearranged, and may no longer end as it was cut.", "Another cut of this face gives 0.5 J/m², as the mean of its two sides."]}, "run_times": {"this_property": ["The learned potential PET-OMat, first guess at the structure, which DFT may not use (54 atoms): 10 s on 4 vCPUs (AMD EPYC).", "The learned potential PET-OMat, screening and relaxations of candidate slabs, 4 runs: from 2.1 min (at most 112 atoms, 1 face) to 4.6 min (at most 200 atoms, 3 faces) on 16 vCPUs (AMD EPYC), summing to 11 min.", "r²SCAN relaxation in a fixed cell, 6 runs (cell with vacuum): from 61 s (54 atoms, 16 k-points, 7 steps) to 9.3 min (162 atoms, 9 k-points, 10 steps) on 16 vCPUs (AMD EPYC), summing to 22 min.", "r²SCAN single point, 9 runs: from 41 s (54 atoms, 252 k-points) to 7.2 min (162 atoms, 16 k-points, cell with vacuum) on 16 vCPUs, summing to 22 min.", "Together these used 15 vCPU-hours.", "These runs were for 6 cuts of its faces together."]}}